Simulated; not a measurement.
{"formula": "Zr3CoIr2ZnAl2", "space_group": "Amm2", "property": "plasma frequency and Fermi velocity", "method": {"name": "r²SCAN", "program": "The DFT code and BoltzTraP2 26.3.1", "known_error": "In our tests on 28 metals, its plasma frequencies missed the measured ones by 13% in the median and were mostly too high, most of all in the magnets Fe and FeSn, at 1.7 and 2.6 times the measured."}, "notes": ["BoltzTraP2 interpolated the bands from 1408 irreducible k-points. The sums over the Fermi surface are at 300 K, without spin–orbit coupling. The plasma frequency is Drude's, unscreened. All electrons are taken to have one mean free path λ, which isn't calculated. Correlations that make electrons heavier are left out.", "These are the figures of the magnetic order that is given, and can change much with that order.", "The remaining notes are on the crystal's structure and ground state.", "r²SCAN puts the magnetic metals Cr, Fe and Co too low in energy beside many of their compounds, so one that has been made can seem unstable, most of all where that element is among its competing phases.", "r²SCAN can give a metal moments that are too large, or that the real one lacks, and can choose the wrong order."], "caution": "The crystal's structure or ground state is in some doubt; see the notes after the results.", "structure": {"cell": {"a": 3.356, "b": 12.386, "c": 7.216}, "sites": [["Zr", "2a", 0, 0, 0], ["Zr", "4d", 0, 0.196, 0.3926], ["Co", "2a", 0, 0, 0.5969], ["Ir", "4e", 0.5, 0.1698, 0.0897], ["Zn", "2b", 0.5, 0, 0.3378], ["Al", "4e", 0.5, 0.1252, 0.7221]], "relaxed_in": "r²SCAN", "starting_structure": "a calculated one from the Open Quantum Materials Database"}, "values": {"plasma_frequency_eV": 2.97, "rms_fermi_velocity_1e5_m_per_s": 3.12, "resistivity_times_mean_free_path_1e-16_ohm_m2": 19.9, "lowest_plasma_frequency_eV": 1.95, "highest_plasma_frequency_eV": 4.25, "resistivity_times_mean_free_path_along_best_axis_1e-16_ohm_m2": 11.3, "resistivity_times_mean_free_path_along_worst_axis_1e-16_ohm_m2": 35.0}, "ground_state": {"method": "r²SCAN", "program": "dft", "energy_above_hull_meV_per_atom": 63, "magnetic_order": "antiferromagnetic", "kind_of_order_is_decided_in_this_method": false}, "notes_on_the_results": {"notes": ["The plasma frequency is 4.25 eV along a, 2.15 along b and 1.95 along c, with a root mean square of 2.97. On their own k-mesh, these sums have 0.58 states per eV and atom at the Fermi level.", "The resistivity times λ is 11.3 × 10⁻¹⁶ Ω m² along a, 29.3 along b and 35.0 along c, with a harmonic mean of 19.9.", "The remaining notes are on the crystal's structure and ground state.", "The magnetic order is undecided, since the lowest states are too close to rank with confidence."]}, "run_times": {"this_property": ["r²SCAN single point with band energies, 11 runs (18 atoms, 312 k-points, spin-polarised): from 97 s (bands at 78 k-points) to 3.6 min (bands at 320 k-points) on 16 vCPUs (AMD EPYC), summing to 28 min.", "BoltzTraP2, band interpolation and Boltzmann transport, 4 runs (18 atoms, 22 bands): from 5 s (78 irreducible k-points) to 11 s (1,408 irreducible k-points) on 4 vCPUs (AMD EPYC), summing to 30 s.", "Together these used 7.5 vCPU-hours."]}}